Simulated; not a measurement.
{"formula": "C15H12O4", "space_group": "P2_1", "property": "effective masses", "method": {"name": "r²SCAN+rVV10 without spin–orbit coupling or phonons, as the bare bands' conductivity masses, averaged over each edge's carriers at 300 K", "program": "The DFT code and BoltzTraP2 26.3.1"}, "notes": ["A carrier's mass is the harmonic mean over directions.", "The distance to the next band is the least at one k-point, among the states within 0.1 eV of the edge.", "Values are capped at 50 mₑ. A heavier mass is only rough, and the interpolation's noise can make it far too light.", "Coordinates of k are in the reciprocal axes of the conventional cell."], "caution": "The crystal's structure or ground state is in some doubt; see the notes after the results.", "values": {"electron_mass_mₑ": 13, "electron_masses_by_direction_mₑ": {"along b": 4.7, "at 2° from c": "over 50", "at 2° from the normal to the bc plane": "over 50"}, "electron_density_of_states_mass_mₑ": 14, "effective_density_of_conduction_states_at_300_K_per_cm3": 1.3e+21, "conduction_bottom_at": "near k = (0.48, 0.42, −0.51)", "distance_to_the_next_conduction_band_eV": 0.0, "hole_mass_mₑ": 7.1, "hole_masses_by_direction_mₑ": {"along b": 4.3, "at 2° from c": 5.7, "at 2° from the normal to the bc plane": "over 50"}, "hole_density_of_states_mass_mₑ": 10, "effective_density_of_valence_states_at_300_K_per_cm3": 8e+20, "valence_top_at": "near k = (0.48, 0.42, −0.51)", "distance_to_the_next_valence_band_eV": 0.0}, "structure": {"cell": {"a": 10.115, "b": 4.97, "c": 11.465, "beta": 100.44}, "sites": [["C", "2a", 0.0931, 0, 0.3998], ["C", "2a", 0.1081, 0.7001, 0.2107], ["C", "2a", 0.1382, 0.4863, 0.0217], ["C", "2a", 0.1491, 0.9156, 0.2927], ["C", "2a", 0.1781, 0.6829, 0.1071], ["C", "2a", 0.2002, 0.4657, 0.9232], ["C", "2a", 0.2028, 0.2003, 0.4587], ["C", "2a", 0.25, 0.0866, 0.2798], ["C", "2a", 0.2828, 0.8605, 0.0936], ["C", "2a", 0.3037, 0.6406, 0.9103], ["C", "2a", 0.3061, 0.2009, 0.6684], ["C", "2a", 0.3006, 0.0903, 0.5616], ["C", "2a", 0.3275, 0.0735, 0.182], ["C", "2a", 0.3454, 0.8365, 0.9955], ["C", "2a", 0.3854, 0.8568, 0.5389], ["H", "2a", 0.0301, 0.7712, 0.6827], ["H", "2a", 0.0579, 0.3508, 0.034], ["H", "2a", 0.0824, 0.8351, 0.4603], ["H", "2a", 0.1569, 0.3861, 0.4826], ["H", "2a", 0.1677, 0.3123, 0.8572], ["H", "2a", 0.2421, 0.3699, 0.6802], ["H", "2a", 0.324, 0.6848, 0.5031], ["H", "2a", 0.3534, 0.6253, 0.8346], ["H", "2a", 0.3733, 0.1209, 0.7453], ["H", "2a", 0.4267, 0.9729, 0.9865], ["H", "2a", 0.4511, 0.7957, 0.6206], ["H", "2a", 0.4484, 0.9068, 0.4738], ["O", "2a", 0.0361, 0.6192, 0.63], ["O", "2a", 0.0194, 0.5366, 0.2228], ["O", "2a", 0.2803, 0.2706, 0.364], ["O", "2a", 0.4207, 0.2269, 0.1776]], "relaxed_in": "r²SCAN+rVV10", "starting_structure": "a measured one from the Crystallography Open Database"}, "ground_state": {"method": "r²SCAN+rVV10", "program": "dft", "energy_above_hull_meV_per_atom": 253, "magnetic_order": "none"}, "notes_on_the_results": {"notes": ["Electrons, whose edge lies at a point near k = (0.48, 0.42, −0.51): 4.68 mₑ along b, 60 at 2° from c and 260 at 2° from the normal to the bc plane, with a harmonic mean of 12.8. Their density-of-states mass, with all bands and valleys, is 13.7 mₑ. At the edge's own wavevector, the next band lies 0.05 eV higher. Among the states within 0.1 eV of the edge, that vertical distance falls to zero.", "Holes, whose edge lies at a point near k = (0.48, 0.42, −0.51): 4.34 mₑ along b, 5.74 at 2° from c and 55 at 2° from the normal to the bc plane, with a harmonic mean of 7.09. Their density-of-states mass, with all bands and valleys, is 10.0 mₑ. At the edge's own wavevector, the next band lies 0.04 eV lower. Among the states within 0.1 eV of the edge, that vertical distance falls to zero.", "The remaining notes are on the crystal's structure and ground state.", "Its volume ends 7% smaller than in the measured structure from which it began. The calculation leaves out thermal and zero-point expansion.", "In our tests on crystals of molecules, so narrow a gap in r²SCAN+rVV10 was typically 25 to 40% narrower than HSE06's, which may itself be too narrow."], "on_the_method": {"known_error": "We have no test on crystals of molecules or on bands as narrow as its electrons' and holes', whose masses depend strongly on the functional, and whose real carriers often hop as small polarons."}}, "run_times": {"this_property": ["r²SCAN+rVV10 single point with band energies, 6 runs (62 atoms, 18 k-points): from 13 s (bands at 2 k-points) to 3.0 min (bands at 320 k-points) on 16 vCPUs, summing to 8.8 min.", "BoltzTraP2, band interpolation and Boltzmann transport (62 atoms, 7 bands, 330 irreducible k-points): 4 s on 4 vCPUs (Intel Xeon).", "Together these used 2.3 vCPU-hours."]}}